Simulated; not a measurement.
{"formula": "Y8ZnAs3Te4", "space_group": "R-3m", "property": "orbital make-up of the electronic states", "method": {"name": "r²SCAN+rVV10, with Löwdin's projections of the states", "program": "our DFT code", "known_error": "In our tests on 61 crystals, our DFT code and VASP agreed within 0.05 eV on a centre and 1 point on a share nine times in ten, but another choice of orbitals often changes a share by 10 to 60% of itself, and typically moves a centre by 0.1 eV, or by 0.3 for an early metal's d and 0.7 for a metal's p."}, "notes": ["Our DFT code projects the states on free atoms' orbitals, made orthogonal by Löwdin's method, and our own script averages over energy, so counts and shares are approximate.", "A shell's centre is the mean energy of the middle 80% of its filled states, over all its element's atoms, and its marks are the means around their 10% and 90% points. Its count includes its share of the bonds, so a formally empty shell has one too.", "In our tests against measurement (in arXiv:1505.05245 and arXiv:2007.11150), r²SCAN put the d states of Zn and Cd 1.6 to 3.2 eV too high.", "Energies are from the Fermi level, and states are counted down to −17 eV. A shell may have gaps between its marks, so its centre is a mean and needn't be a level. Weight in a distant band can pull a mark far out, and the centre too.", "Densities of states are of both spins, and are converged to about 5%, except beside narrow peaks and in dips. Those at the Fermi level are averaged over about 0.1 eV, so beside a steep edge they take in its tail.", "The rest of the states lies in shells that aren't named, such as most elements' outer s, or in no orbital, as between the atoms. Most metals' empty p shells aren't projected on, so their neighbours' counts and shares take in part of that weight.", "The d shell of Y is wide enough to take in part of the neighbours' states, so its weight in the filled states and at the Fermi level can be too high.", "These states are calculated without spin–orbit coupling, which would split Te 5p."], "values": {"filled_shells": {"Y 4d": {"electrons_per_atom": 2.1, "centre_eV": null, "lower_mark_eV": null, "upper_mark_eV": -0.4}, "Zn 3d": {"electrons_per_atom": 9.9, "centre_eV": -7.03, "lower_mark_eV": -7.1, "upper_mark_eV": -7.0}, "As 4s": {"electrons_per_atom": 1.5, "centre_eV": -11.24, "lower_mark_eV": -11.4, "upper_mark_eV": -10.9}, "As 4p": {"electrons_per_atom": 4.0, "centre_eV": -3.13, "lower_mark_eV": -4.5, "upper_mark_eV": -2.4}, "Te 5s": {"electrons_per_atom": 1.6, "centre_eV": -12.35, "lower_mark_eV": -12.7, "upper_mark_eV": -11.7}, "Te 5p": {"electrons_per_atom": 4.6, "centre_eV": -3.98, "lower_mark_eV": -5.2, "upper_mark_eV": -2.7}}, "states_at_the_fermi_level_per_eV_per_atom": 0.22, "mean_states_per_eV_per_atom_in_ranges_from_the_fermi_level": {"−1.5 to 0 eV": 0.29, "−0.3 to 0 eV": 0.35, "0 to 0.3 eV": 0.36, "0 to 1.5 eV": 0.46}, "shares_at_the_fermi_level_percent": {"Y 4d": 79, "Te 5p": 6, "As 4p": 3, "the rest": 11}, "states_at_the_fermi_level_per_eV_per_atom_of_its_element": {"Y 4d": 0.35, "Zn 3d": 0.005, "As 4s": 0.002, "As 4p": 0.037, "Te 5s": 0.002, "Te 5p": 0.052}}, "structure": {"cell": {"a": 8.398, "c": 21.068}, "sites": [["Y", "6c", 0, 0, 0.2609], ["Y", "18h", 0.1649, 0.8351, 0.0738], ["Zn", "3a", 0, 0, 0], ["As", "9e", 0.5, 0, 0], ["Te", "3b", 0, 0, 0.5], ["Te", "9d", 0.5, 0, 0.5]], "relaxed_in": "r²SCAN+rVV10", "starting_structure": "a calculated one from the Alexandria database"}, "ground_state": {"method": "r²SCAN+rVV10", "program": "our DFT code", "energy_above_hull_meV_per_atom": 29, "magnetic_order": "none"}, "notes_on_the_results": {"notes": ["Part of Y 4d lies far down, among the s bands, which pull its lower mark down to −8.3 eV, and can pull its centre too, which comes out at −2.81 eV, so neither is given as a value.", "Within 1.5 eV of the Fermi level the density of states, per eV and atom and averaged over about 0.1 eV, is highest (0.70) at the upper end of that range. Unaveraged, it is under 0.002, as in a gap or a very light band, from about −1.69 to −1.04 eV."]}, "run_times": {"this_property": ["Our DFT code, r²SCAN+rVV10 single point with density of states (16 atoms, 5×5×5 k-mesh, 10×10×10 k-mesh for the density of states): 53 s on 16 vCPUs (AMD EPYC)."]}}